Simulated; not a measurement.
{"formula": "NbNiZn", "space_group": "P-62m", "property": "optical response and colour of a metal", "method": {"name": "r²SCAN", "program": "dft", "known_error": "In our tests on 21 metals, its reflectance near 633 nm missed the measured one by 4 percentage points in the median, but by 19 to 28 in copper, TiN and AuAl₂, and in an earlier test by 38 in VN."}, "notes": ["The spectrum is that of independent particles, without local fields or spin–orbit coupling. The free electrons' damping isn't calculated, but taken as 0.1 eV. The transitions between bands are smeared by 0.1 eV, and their lifetimes, which would smooth peaks and dips, are left out.", "A reflectance is a flat surface's at normal incidence, and the colour is that of its mirror reflection in daylight. They and ε are means over polarisations. The film is free-standing and has that mean ε, and the sunlight is AM1.5G. The sphere is far smaller than the wavelength, and a value for a range is a mean over photon energy.", "The lowest plasmon is taken as the first energy at which ε₁ rises through zero with an ε₂ under 2, or under 5 if that zero is sharp. The strongest peak of energy loss can lie far higher. Over 8 eV ε₁ often grazes zero, so the plasmon can be many eV wide, and another zero could have counted. Its energy hasn't been tested against measurement."], "caution": "Some of these results are doubtful; see the notes after them.", "structure": {"cell": {"a": 7.209, "c": 2.748}, "sites": [["Nb", "3f", 0.376, 0, 0], ["Ni", "1a", 0, 0, 0], ["Ni", "2d", "1/3", "2/3", 0.5], ["Zn", "3g", 0.712, 0, 0.5]], "relaxed_in": "r²SCAN", "starting_structure": "a calculated one from the Alexandria database"}, "values": {"unscreened_plasma_energy_of_free_electrons_eV": 3.83, "least_unscreened_plasma_energy_over_polarisations_eV": 1.57, "polarisation_of_plasmon_and_onset": "along c", "lowest_plasmon_eV": 16.05, "interband_onset_eV": null, "reflectance_percent": {"450 nm": 57, "550 nm": 57, "633 nm": 57, "650 nm": 58}, "permittivity_at_633_nm": {"ε1": 2.7, "ε2": 28}, "interband_ε2": {"0.5 eV": 38, "0.75 eV": 44, "1 eV": 39, "1.25 eV": 33, "1.5 eV": 35, "2 eV": 28, "3 eV": 20, "5 eV": 6.8}, "colour_CIELAB": {"L*": 80, "a*": 1, "b*": 0, "C*": 1}, "sunlight_absorbed_by_an_opaque_piece_percent": 40, "daylight_through_a_10_nm_film_percent": 17, "width_of_hyperbolic_range_eV": 0.0, "absorption_of_a_small_sphere_in_water_um2_per_um3": {"400 to 700 nm": 11, "700 to 1350 nm": 3.7}, "mean_interband_ε2_from_800_to_2500_nm": 37}, "ground_state": {"method": "r²SCAN", "program": "dft", "energy_above_hull_meV_per_atom": 30, "magnetic_order": "none"}, "notes_on_the_results": {"notes": ["The free electrons' plasma energy is 3.83 eV (1.6 across c and 6.3 along c). The plasmon is given for light polarised along c, where the crystal conducts best. That polarisation's ε₁ first rises through zero at 1.78 eV, but with an ε₂ of 22 that is too damped to count as a plasmon. The lowest zero that is sharp, or has little loss, is the plasmon at 16.05 eV.", "For light polarised along c, the ε₂ of the transitions between bands is already over 1 at 0.3 eV, the lowest energy that is looked at, so no onset is given. A clear window, in which it stays under 1 just above the plasmon, is looked for only where the plasmon lies under 5 eV.", "At 633 nm, depending on the polarisation, it reflects 60% across c and 53% along c, a contrast of 7 points.", "The absorption of a small sphere of it in water has no strong, clear peak between 0.5 and 5 eV, but rises to 71 μm² per μm³ by 5 eV. The sphere's plasmon needs ε₁ near −3.5 and a small ε₂.", "From 0.3 eV, the lowest energy that is looked at, to 1.77 eV, ε₁ is negative for one polarisation and positive for another, and that is the widest of several such stretches. But to count as hyperbolic it has to be larger in size than ε₂ in both, and no such range is 0.05 eV wide. Within that stretch it comes nearest at 0.64 eV, where ε is 34 + 42i across c and −55 + 47i along c.", "Its free electrons move almost only along one direction. Such a metal often opens a gap by a Peierls distortion, which needs a larger cell or less symmetry than the relaxation allows."]}, "run_times": {"this_property": ["r²SCAN single point with independent-particle optics (9 atoms, 576 k-points, 135 bands, k·p interpolation between the k-points): 1.7 min on 4 vCPUs (AMD EPYC)."]}}